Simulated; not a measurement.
{"formula": "Gd(SeO3)Cl", "space_group": "Pnma", "property": "orbital make-up of the electronic states", "method": {"name": "r²SCAN, with Löwdin's projections of the states", "program": "our DFT code", "known_error": "In our tests on 61 crystals, our DFT code and VASP agreed within 0.05 eV on a centre and 1 point on a share nine times in ten, but another choice of orbitals often changes a share by 10 to 60% of itself, and typically moves a centre by 0.1 eV, or by 0.3 for an early metal's d and 0.7 for a metal's p."}, "notes": ["Our DFT code projects the states on free atoms' orbitals, made orthogonal by Löwdin's method, and our own script averages over energy, so counts and shares are approximate.", "A shell's centre is the mean energy of the middle 80% of its filled states, over all its element's atoms, and its marks are the means around their 10% and 90% points. Its count includes its share of the bonds, so a formally empty shell has one too.", "What a shell has below the lowest energy that is counted, as in the 2s bands of N, O and F, is left out, so its count can be short.", "r²SCAN puts Gd's filled 4f states about 3 eV too high, and its empty ones too low.", "Energies are from the valence-band top, and states are counted down to −12 eV. A shell may have gaps between its marks, so its centre is a mean and needn't be a level. Weight in a distant band can pull a mark far out, and the centre too.", "The shares of the highest filled and the lowest empty state are means over any states that are degenerate with them. Those within 0.3 eV can differ, since a flatter band nearby can outweigh that state.", "The rest of the states lies in shells that aren't named, such as most elements' outer s, or in no orbital, as between the atoms. Most metals' empty p shells aren't projected on, so their neighbours' counts and shares take in part of that weight.", "The d shell of Gd is wide enough to take in part of the neighbours' states, so its weight in the filled states can be too high.", "These states are calculated without spin–orbit coupling, which would split Gd 4f and Se 4p.", "The remaining notes are on the crystal's structure and ground state.", "The gap in r²SCAN is typically 20 to 30% too narrow, by our tests.", "r²SCAN can choose the wrong magnetic order, or give one to a crystal that really has none."], "caution": "The crystal's structure or ground state is in some doubt; see the notes after the results.", "values": {"filled_shells": {"Gd 5d": {"electrons_per_atom": 1.2, "centre_eV": -2.61, "lower_mark_eV": -5.8, "upper_mark_eV": -0.9}, "Gd 4f": {"electrons_per_atom": 7.1, "centre_eV": -2.54, "lower_mark_eV": -2.8, "upper_mark_eV": -2.0}, "Se 4p": {"electrons_per_atom": 2.1, "centre_eV": -4.54, "lower_mark_eV": -5.7, "upper_mark_eV": -0.9}, "Cl 3p": {"electrons_per_atom": 5.5, "centre_eV": -1.14, "lower_mark_eV": -2.3, "upper_mark_eV": -0.4}, "O 2p": {"electrons_per_atom": 4.8, "centre_eV": -2.37, "lower_mark_eV": -5.6, "upper_mark_eV": -0.5}}, "shares_within_0.3_eV_of_the_valence_band_top_percent": {"O 2p": 55, "Cl 3p": 22, "Se 4p": 10, "Gd 5d": 2, "Gd 4f": 1, "the rest": 10}, "shares_within_0.3_eV_of_the_conduction_band_bottom_percent": {"Gd 4f": 95, "Se 4p": 2, "Gd 5d": 1, "O 2p": 1, "the rest": 1}, "shares_of_the_highest_filled_state_percent": {"O 2p": 59, "Cl 3p": 19, "Se 4p": 10, "Gd 5d": 2, "Gd 4f": 2, "the rest": 9}, "shares_of_the_lowest_empty_state_percent": {"Gd 4f": 97, "Se 4p": 1, "the rest": 1}}, "structure": {"cell": {"a": 7.345, "b": 7.043, "c": 8.9}, "sites": [["Gd", "4c", 0.1072, 0.25, 0.0389], ["Se", "4c", 0.2122, 0.25, 0.6318], ["Cl", "4c", 0.4416, 0.25, 0.1828], ["O", "4c", 0.2514, 0.25, 0.817], ["O", "8d", 0.1425, 0.5745, 0.0693]], "relaxed_in": "r²SCAN", "starting_structure": "a calculated one from the Materials Project"}, "ground_state": {"method": "r²SCAN", "program": "our DFT code", "energy_above_hull_meV_per_atom": 0, "magnetic_order": "antiferromagnetic", "kind_of_order_is_decided_in_this_method": false}, "notes_on_the_results": {"notes": ["The remaining notes are on the crystal's structure and ground state.", "The magnetic order is undecided, since the lowest states are too close to rank with confidence."]}, "run_times": {"this_property": ["Our DFT code, r²SCAN single point with density of states (24 atoms, 48 k-points, 448-point k-mesh for the density of states, spin-polarised): 2.9 min on 16 vCPUs (AMD EPYC)."]}}